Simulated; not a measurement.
{"property": "adsorption energy", "adsorbate": "CO", "adsorbate_name": "carbon monoxide", "adsorbate_formula": "CO", "surface": "bare β-Mo₂N(001)", "series": ["Adsorption of CO on the bare (100) faces of cubic nitrides and carbides, changing the compound"], "definition": "The energy of the slab with one adsorbate, less those of the relaxed clean slab and the free adsorbate, so that a negative one means binding. It has no zero-point, thermal or spin–orbit term.", "method": "Plane-wave PAW DFT, with a dipole correction and Gaussian smearing of 0.2 eV, extrapolated to none. r²SCAN+rVV10 relaxed the slabs at a cutoff of 570 eV with a shifted 2×2 mesh, and their energies are single points with a Γ-centred 3×3 mesh. rev-vdW-DF2, vdW-DF2 and RPBE each relaxed the lowest structure and its references again, with no search of its own (so a looser form may be lower in it) and with the slab scaled to its own lattice, at 510 eV (570 for vdW-DF2). The free adsorbate is in a box, at Γ with 0.01 eV of smearing. The DFT code's cutoffs are the middle of a smooth edge, and its single points have its search for lower electronic states. The slab's runs have no spin, though r²SCAN+rVV10 would lower the clean one's free energy at this smearing by 0.04 eV by making it magnetic, which is probably an artefact.", "slab": "The slab was cut from the bulk crystal, with 4 atomic layers. The lowest 2 are held at the bulk's places. The best arrangements from annealing with the learned potential PET-MAD-S were at most 0.01 eV lower in DFT. Its cell has 64 Mo and 32 N, and one adsorbate on one side, which is 0.69 per nm².", "search": "The learned potential PET-MAD with D3 and another learned potential proposed poses from 208 starts and 24 further moves. DFT took a few steps in 10 trials, and went on to relax 3. The search was for the whole molecule, and didn't look for its reactions, whose products may lie much lower. Starts were put in contact, so a barrier may lie between the gas and a structure here.", "known_errors": "Against 5 measured energies of small molecules on RuO₂, IrO₂ and TiN, r²SCAN+rVV10 failed our check. It missed them by 0.47 eV on average (41% of their mean), mostly binding too strongly. The other methods' errors in the energies were 31% in rev-vdW-DF2, 17% in vdW-DF2 and 36% in RPBE. Against the RPA on its own structures, on Cu, Ru, Mo and TiN, r²SCAN+rVV10 bound molecules more strongly by 0.42 eV on average (44%, in 38 cases), and atoms and radicals by 0.45 eV (12%, in 17). rev-vdW-DF2 did so by 21% and 13%. In 70 random cases, two searches that were at least as thorough as this one differed by over 0.05 eV in five (by up to 1.2 eV, or about 50%), and in a sixth only one of them found a minimum with the molecule whole. So a lower structure is missed in a few per cent or more. In 25 cases, 1.3 to 2 times the area moved the energy by 0.02 eV on average (1%), and 0.19 at most. On ten metallic faces two more held layers moved CO's and O's energies by 0.06 eV on average (2%), and by 0.13 at most.", "notes": ["The energies here count from a higher, metastable form."], "adsorption_energy_eV": {"r²SCAN+rVV10": -2.03, "rev-vdW-DF2": -1.92, "vdW-DF2": -1.08, "RPBE": -1.29}, "agreement": "The 4 functionals agree on the sign. They span 0.95 eV, or 47% of r²SCAN+rVV10's value.", "log10_of_the_desorption_rate_per_s": {"about": "Only an estimate, which takes the binding energy for the barrier. Its prefactor of 1e15 per second is assumed, and could be off by two or three powers of ten. Each 0.1 eV of error in the energy is about another, and r²SCAN+rVV10 mostly binds too strongly, so the true rate is probably higher, and may lie outside the range. A reaction may come first.", "150 °C": {"r²SCAN+rVV10": -9, "range_over_the_functionals": [-9, 2]}, "300 °C": {"r²SCAN+rVV10": -3, "range_over_the_functionals": [-3, 6]}}, "in_r²SCAN+rVV10": {"geometry": {"about": "A bond here is a distance within 0.4 Å of the sum of two covalent radii, or 0.3 Å with H.", "binding": "Its C is bonded to 4 Mo of the surface; its O is bonded to 1 Mo of the surface.", "bonds_to_the_surface": {"adsorbate C to surface Mo (which had 3 N among its neighbours)": {"ang": [2.14, 2.17], "bond_index_ICOBI": [0.61, 0.44]}, "adsorbate C to surface Mo (which had 2 N among its neighbours)": {"ang": [2.31, 2.31], "bond_index_ICOBI": [0.38, 0.38]}, "adsorbate O to surface Mo (which had 3 N among its neighbours)": {"ang": [2.32], "bond_index_ICOBI": [0.32]}}, "height_of_its_lowest_C_over_the_outermost_Mo_and_N_ang": 0.77, "its_most_changed_bonds_free_and_adsorbed_ang": {"C–O": [[1.126, 1.273]]}, "largest_move_in_the_slab_but_for_H_ang": {"Mo": 0.19}, "shortest_distance_to_its_periodic_images_ang": 11.57}, "parts_of_the_energy_eV": {"straining_the_slab": 0.36, "straining_the_adsorbate": 0.94, "joining_the_two_in_those_shapes": -3.33}, "rVV10's_term_within_the_whole_eV": -0.2, "bader_charges_e": {"net_on_the_adsorbate's_atoms": -1.15, "at_its_closest_bonds_before_and_after": {"adsorbate C": [1.21, -0.01], "surface Mo (which had 2 N among its neighbours)": [0.62, 0.77], "adsorbate O": [-1.21, -1.15], "surface Mo (which had 3 N among its neighbours)": [0.94, 1.13]}}, "dipole_of_the_free_adsorbate_debye": 0.18, "work_function_clean_and_covered_eV": [3.79, 4.03], "d_band_centre_of_the_clean_site_from_the_fermi_level_eV": {"Mo": -0.35}, "vibrations": {"about": "Harmonic and unscaled. The slab is fixed but for atoms bonded to the adsorbate (unless 6.5 or more times as heavy as their partner), so some modes are partly the slab's. The zero-point change is with all of it fixed. The adsorbed list has only modes with over 12% of their kinetic energy on the adsorbate. Modes against the surface are rough, and those under 100 cm⁻¹ aren't listed.", "free_per_cm": [2196], "adsorbed_per_cm": [1330, 478, 403, 281, 217, 172, 140, 115], "change_of_zero_point_energy_on_adsorption_eV": 0.04}, "other_relaxed_structures": [{"binding": "Its C is bonded to 1 Mo of the surface.", "closest_bonds": ["adsorbate C to surface Mo (which had 3 N among its neighbours), 2.03 Å"], "energy_from_the_same_zero_eV": -1.81}], "structure": {"about": "In Å, from the slab's nearest atom, with z along the outward normal.", "cell_ang": [[12.014, 0.0, 0.0], [0.0, 12.014, 0.0], [0.0, 0.0, 23.0]], "adsorbate": ["C -1.38 1.38 0.88", "O -1.88 1.89 1.94"], "nearest_atoms_of_the_slab": ["Mo 0.00 0.00 0.00", "Mo -2.78 2.78 0.00", "Mo 0.11 2.86 -0.09", "Mo -2.86 -0.11 -0.09", "Mo -1.38 1.39 -1.87", "N -1.36 4.42 0.21", "N -4.42 1.36 0.21", "N 1.70 1.38 0.23", "N -1.37 -1.70 0.23", "N 0.14 -0.14 -2.01", "N -2.88 2.89 -2.07"]}}, "as_the_other_functionals_relaxed_it": {"rev-vdW-DF2": {"lattice_longer_by_percent": 0.3, "bond_from_its_C_to_Mo_ang": 2.16}, "vdW-DF2": {"lattice_longer_by_percent": 2.9, "bond_from_its_C_to_Mo_ang": 2.21}, "RPBE": {"lattice_longer_by_percent": 1.0, "bond_from_its_C_to_Mo_ang": 2.19}}, "orbital_levels_from_the_vacuum_eV": {"about": "An empty level within 1.2 eV of the vacuum is left out.", "r²SCAN+rVV10": {"free_adsorbate": {"highest_filled": -9.43, "lowest_empty": -1.61}}}, "runs_below": "They are those on the slab with its adsorbate, and any that ran out of memory. The references' had like inputs, and are left out with their warnings. The first steps were stopped after six on purpose, which the DFT code can call a failure.", "run_times": ["relaxations with a learned potential, and not DFT (98 atoms): 19 s on one shared H100.", "search for poses with the learned potential PET-MAD-S 1.6.0 and D3 (98 atoms): 780 s on 16 vCPUs (AMD EPYC).", "r²SCAN+rVV10 first steps from several poses in the DFT code, 3 runs (98 atoms): 862 to 1,433 s each on 8 vCPUs (AMD EPYC, Intel Xeon).", "r²SCAN+rVV10 relaxation, 2 runs (98 atoms): 197 to 839 s each on 8 vCPUs (AMD EPYC, Intel Xeon).", "r²SCAN+rVV10 forces at displaced structures, for vibrations, in the DFT code (98 atoms): 2,151 s on 8 vCPUs (Intel Xeon).", "r²SCAN+rVV10 single point, 3 runs (98 atoms): 247 to 786 s each on 16 vCPUs (AMD EPYC, Intel Xeon).", "rev-vdW-DF2 relaxation (98 atoms): 143 s on 8 vCPUs (AMD EPYC).", "rev-vdW-DF2 single point (98 atoms): 143 s on 16 vCPUs (Intel Xeon).", "vdW-DF2 relaxation (98 atoms): 301 s on 8 vCPUs (Intel Xeon).", "vdW-DF2 single point (98 atoms): 264 s on 16 vCPUs (Intel Xeon).", "RPBE relaxation (98 atoms): 171 s on 8 vCPUs (AMD EPYC).", "RPBE single point (98 atoms): 173 s on 16 vCPUs (Intel Xeon)."]}